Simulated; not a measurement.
{"formula": "Cu3Mo2O8(OH)2", "space_group": "P2_1/c", "property": "orbital make-up of the electronic states", "method": {"name": "r²SCAN+U (U = 3 eV on Cu and 2.7 eV on Mo), with Löwdin's projections of the states", "program": "our DFT code", "known_error": "In our tests on eleven compounds of Cr to Ni, VASP's U, which acts on other orbitals than our DFT code's, gave the d states 1 to 9 points more of the valence edge, in one made the lowest empty state another band's, and moved the d states' centre up by up to 0.4 eV and the anion's p down by up to 0.6 in the five where those were compared, while another choice of orbitals often changes a share by 10 to 60% of itself."}, "notes": ["Our DFT code projects the states on free atoms' orbitals, made orthogonal by Löwdin's method, and our own script averages over energy, so counts and shares are approximate.", "A shell's centre is the mean energy of the middle 80% of its filled states, over all its element's atoms, and its marks are the means around their 10% and 90% points. Its count includes its share of the bonds, so a formally empty shell has one too.", "What a shell has below the lowest energy that is counted, as in the 2s bands of N, O and F, is left out, so its count can be short.", "Energies are from the valence-band top, and states are counted down to −12 eV. A shell may have gaps between its marks, so its centre is a mean and needn't be a level. Weight in a distant band can pull a mark far out, and the centre too.", "The U lowers the filled states of the shell that it acts on and raises the empty ones, so these figures depend on its size.", "The shares of the highest filled and the lowest empty state are means over any states that are degenerate with them. Those within 0.3 eV can differ, since a flatter band nearby can outweigh that state.", "The rest of the states lies in shells that aren't named, such as most elements' outer s, or in no orbital, as between the atoms. Most metals' empty p shells aren't projected on, so their neighbours' counts and shares take in part of that weight.", "The remaining notes are on the crystal's structure and ground state.", "In our tests on ten oxides and oxychlorides of divalent Cu, the gap in r²SCAN with a U missed measured ones by 0.4 eV on average, and was from 1.0 too narrow to 0.4 too wide.", "r²SCAN+U can choose the wrong magnetic order, or give one to a crystal that really has none."], "caution": "The crystal's structure or ground state is in some doubt; see the notes after the results.", "structure": {"cell": {"a": 5.396, "b": 14.001, "c": 7.184, "beta": 129.43}, "sites": [["Cu", "2a", 0, 0, 0], ["Cu", "4e", 0.3787, 0.0935, 0.5179], ["Mo", "4e", 0.419, 0.6539, 0.3763], ["O", "4e", 0.039, 0.6295, 0.0892], ["O", "4e", 0.2088, 0.531, 0.8422], ["O", "4e", 0.2676, 0.113, 0.1229], ["O", "4e", 0.4418, 0.5907, 0.5966], ["O", "4e", 0.4554, 0.7231, 0.9376], ["H", "4e", 0.088, 0.5679, 0.8759]], "relaxed_in": "r²SCAN+U (U = 3 eV on Cu and 2.7 eV on Mo)", "starting_structure": "a measured one from the Crystallography Open Database"}, "values": {"filled_shells": {"Cu 3d": {"electrons_per_atom": 9.1, "centre_eV": -3.1, "lower_mark_eV": -5.3, "upper_mark_eV": -1.0}, "Mo 4d": {"electrons_per_atom": 3.4, "centre_eV": -4.01, "lower_mark_eV": -5.3, "upper_mark_eV": -2.2}, "O 2p": {"electrons_per_atom": 4.9, "centre_eV": -2.73, "lower_mark_eV": -5.6, "upper_mark_eV": -0.7}, "H 1s": {"electrons_per_atom": 0.3, "centre_eV": -6.37, "lower_mark_eV": -7.3, "upper_mark_eV": -2.9}}, "shares_within_0.3_eV_of_the_valence_band_top_percent": {"O 2p": 67, "Cu 3d": 28, "Mo 4d": 1, "the rest": 3}, "shares_within_0.3_eV_of_the_conduction_band_bottom_percent": {"Cu 3d": 66, "O 2p": 22, "Mo 4d": 7, "the rest": 6}, "shares_of_the_highest_filled_state_percent": {"O 2p": 75, "Cu 3d": 22, "Mo 4d": 1, "the rest": 2}, "shares_of_the_lowest_empty_state_percent": {"Cu 3d": 68, "O 2p": 18, "Mo 4d": 8, "the rest": 6}, "other_spins_edge_below_the_valence_band_top_eV": 0.03, "other_spins_edge_above_the_conduction_band_bottom_eV": 0.14, "top_and_bottom_have_opposite_spins": true}, "ground_state": {"method": "r²SCAN+U", "program": "our DFT code", "energy_above_hull_meV_per_atom": 0, "magnetic_order": "ferrimagnetic", "kind_of_order_is_decided_in_this_method": false}, "notes_on_the_results": {"notes": ["The remaining notes are on the crystal's structure and ground state.", "The magnetic order is undecided, since the lowest states are too close to rank with confidence.", "The gap depends on the order: in r²SCAN+U and on the same k-points, another state, with opposed spins and no net moment, has a gap that is 0.05 eV wider.", "The electrons with a U may settle in several states, and this is the lowest that a search found in this cell."]}, "run_times": {"this_property": ["Our DFT code, r²SCAN+U single point with density of states (34 atoms, 75 k-points, 440-point k-mesh for the density of states, spin-polarised): 6.2 min on 16 vCPUs (AMD EPYC)."]}}